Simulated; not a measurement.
{"formula": "YOF", "space_group": "P2_1/c", "property": "refractive index and optical absorption", "method": {"name": "r²SCAN by independent particles, moved to HSE06's gap, without excitons, local fields, phonons or spin–orbit coupling", "program": "dft", "known_error": "In our tests on 54 crystals with direct gaps over 1.2 eV, it missed the refractive index measured below the gap by 3% on average, while Abbe numbers were about a quarter too high, and absorption near the edge was often only half the measured."}, "notes": ["The onsets share the error of HSE06's gap. In our tests on 19 crystals other than halides to which it gave over 6 eV, HSE06 missed the measured gap, mostly an edge of absorption, by 0.65 eV on average, and was usually too narrow.", "The remaining notes are on the crystal's structure and ground state.", "The gap in r²SCAN is typically 20 to 30% too narrow, by our tests."], "values": {"refractive_index_at_long_wavelengths": 1.73, "electronic_permittivity": 2.98, "refractive_index_at_589_nm": 1.74, "refractive_index_at_589_nm_by_polarisation": {"perpendicular to the bc plane": 1.7, "along c": 1.76, "along b": 1.77}, "birefringence_at_long_wavelengths": 0.062, "birefringence_at_589_nm": 0.066, "abbe_number": 58, "onset_of_direct_absorption_at_1_per_μm_eV": 6.85, "onset_above_band_gap_eV": 0.19, "onset_of_direct_absorption_at_10_per_μm_eV": 7.3, "direct_absorption_at_589_nm_per_μm": 0, "efficiency_of_an_ideal_solar_cell_0.5_μm_thick_by_direct_absorption_percent": 0.0}, "measured": ["Measured on YOF (orthorhombic): refractive index 1.76 (at 589 nm)."], "structure": {"cell": {"a": 5.607, "b": 5.502, "c": 5.596, "beta": 99.7}, "sites": [["Y", "4e", 0.1953, 0.0245, 0.2863], ["O", "4e", 0.036, 0.7478, 0.51], ["F", "4e", 0.4468, 0.1868, 0.6422]], "relaxed_in": "r²SCAN", "starting_structure": "a calculated one from the Alexandria database"}, "ground_state": {"method": "r²SCAN", "program": "dft", "energy_above_hull_meV_per_atom": 6, "magnetic_order": "none"}, "notes_on_the_results": {"notes": ["Every transition is moved up by 1.05 eV, which makes the least direct gap 6.79 eV, as in HSE06. The band gap in HSE06 is 6.66 eV, and without phonons nothing is absorbed between the two.", "The transition across r²SCAN's least direct gap, at Γ, is allowed: its Kane energy 2|p|²/m is 1.82 eV, as a mean over polarisations.", "Some polarisation reaches 1 per μm at 6.80 eV, and at 7.53 eV all of them do, a spread of 0.73 eV. The first polarisation lies along b and the last perpendicular to the bc plane, 90° apart.", "Up to 14 eV, the mean ε₂, smoothed, has a peak of 5.5 at 11.6 eV.", "The remaining notes are on the crystal's structure and ground state.", "The crystal lies 6 meV per atom above another structure of this formula, a measured one (COD 2106385) in space group R-3m."]}, "run_times": {"this_property": ["HSE06 single point with band energies (12 atoms, 36 k-points, bands at 6 k-points): 14 s on 16 vCPUs (AMD EPYC).", "r²SCAN single point with independent-particle optics, 2 runs (12 atoms, 90 k-points): 14 s (1 k-point for the optics, 46 empty bands) and 2.6 min (60 empty bands) on 4 vCPUs (AMD EPYC).", "Together these used 15 vCPU-minutes."]}}